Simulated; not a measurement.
{"formula": "Cu2CdSiSe3S", "space_group": "Cm", "property": "surface energy and band edges", "of": {"face": "(0 1 0)", "termination": "Cu, with Se at 0.10 Å beneath it as cut"}, "method": {"name": "r²SCAN on a slab, with HSE06 for the band edges that are marked so", "program": "dft", "known_error": "In our tests on ten faces, ionisation energies were on average 0.4 eV off in HSE06 and 0.8 in r²SCAN, and up to 1.1 and 1.7 too low (MgO), and seven faces' affinities 0.3 and 0.4 eV off on average, and up to 0.9 and 1.2; the surface energy is untested."}, "notes": ["The cut breaks 9.3 Cu–Se (2.43 to 2.44 Å) and 4.7 Cd–Se (2.65 Å) bonds per nm², for the two new faces together.", "The slab is bare and stoichiometric. A learned potential (PET-OMat) chose its cut and starting positions, from which r²SCAN relaxed it, with its middle held. A reconstruction may have been missed.", "The remaining notes are on the crystal's structure and ground state.", "r²SCAN puts Cu's and Ag's filled d levels too high, so such a compound's gap is typically 0.6 to 1.1 eV too narrow, and can close."], "caution": "Some of these results are doubtful; see the notes after them.", "structure": {"cell": {"a": 7.996, "b": 8.022, "c": 6.658, "beta": 126.3}, "sites": [["Cu", "4b", 0, 0.2357, 0], ["Cd", "2a", 0.4883, 0, 0.4791], ["Si", "2a", 0.9994, 0, 0.4806], ["Se", "2a", 0.6423, 0, 0.2172], ["Se", "4b", 0.1274, 0.2235, 0.7484], ["S", "2a", 0.0897, 0, 0.2321]], "relaxed_in": "r²SCAN", "starting_structure": "a calculated one from the Open Quantum Materials Database", "slab": {"atoms": 40, "thickness_A": 20.1, "surface_cell": {"a": 6.66, "b": 6.73, "gamma": 106.6}}}, "values": {"surface_energy_J_per_m2": 0.54, "ionisation_energy_eV": 5.42, "electron_affinity_eV": 4.51, "ionisation_energy_hse06_eV": 6.02, "electron_affinity_hse06_eV": 4.34, "gap_at_face_eV": 0.92, "tensile_surface_stress_averaged_over_directions_N_per_m": 0.2, "outer_atoms_move_out_from_slab_middle_A": {"Cu": -0.74}}, "ground_state": {"method": "r²SCAN", "program": "dft", "energy_above_hull_meV_per_atom": 7, "magnetic_order": "none"}, "notes_on_the_results": {"notes": ["Relaxing moves Cu atoms by up to 1.0 Å, so the values are of a face that has rearranged, and may no longer end as it was cut."]}, "run_times": {"this_property": ["The learned potential PET-OMat, first guess at the structure, which DFT may not use (8 atoms): 12 s on 4 vCPUs (AMD EPYC).", "The learned potential PET-OMat, screening and relaxations of candidate slabs, 3 runs (at most 128 atoms): from 74 s (1 face) to 4.4 min (13 faces) on 16 vCPUs (AMD EPYC), summing to 7.2 min.", "r²SCAN single point, 12 runs: from 15 s (32 atoms, 6 k-points, cell with vacuum) to 12 min (96 atoms, 30 k-points, cell with vacuum) on 16 vCPUs (AMD EPYC), summing to 24 min.", "r²SCAN single point, 6 runs: from 32 s (8 atoms, 225 k-points) to 1.9 min (24 atoms, 25 k-points, cell with vacuum) on 4 vCPUs, summing to 5.1 min.", "r²SCAN relaxation in a fixed cell (24 atoms, 16 k-points, cell with vacuum, 5 steps): 93 s on 4 vCPUs (AMD EPYC).", "r²SCAN relaxation in a fixed cell, 5 runs (cell with vacuum): from 37 s (24 atoms, 16 k-points, 5 steps) to 1.8 min (48 atoms, 12 k-points, 6 steps) on 16 vCPUs (AMD EPYC), summing to 5.5 min.", "r²SCAN single point with band energies, 3 runs (cell with vacuum): from 93 s (32 atoms, 25 k-points, bands at 38 k-points) to 2.0 min (40 atoms, 25 k-points, bands at 20 k-points) on 16 vCPUs (AMD EPYC), summing to 5.5 min.", "r²SCAN single point with band energies, 2 runs (8 atoms, bands at 1 k-point): 15 s (100 k-points) and 18 s (5×5×5 k-mesh) on 4 vCPUs (AMD EPYC).", "HSE06 single point with band energies (8 atoms, 100 k-points, bands at 2 k-points): 49 s on 16 vCPUs (Intel Xeon).", "HSE06 single point, 3 runs (cell with vacuum): from 7.6 min (24 atoms, 9 k-points) to 10 min (32 atoms, 6 k-points) on 16 vCPUs (AMD EPYC), summing to 27 min.", "Together these used 19 vCPU-hours.", "These runs were for 4 cuts of its faces together."]}}